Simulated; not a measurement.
{"formula": "CeFe4As12", "space_group": "Im-3", "property": "Bader charges", "method": {"name": "r²SCAN, with Bader's analysis of the density", "program": "our DFT code", "known_error": "In our tests on over 100 crystals, our DFT code's and VASP's mean charges of an element differed by 0.01 e in the median, and by about 0.3 e at most, in perchlorates, where our DFT code's match a calculation with all the electrons."}, "notes": ["A Bader charge is not an oxidation state: in a salt it's usually smaller, and in an alloy it also counts how the atoms share the space.", "Our own script averages the atoms' charges, and gives any maximum of the density on a bond between two like atoms of a non-metal or metalloid to those atoms.", "Electrons between the atoms, as in an electride, count as an atom's unless the density has a maximum there.", "The remaining notes are on the crystal's structure and ground state.", "r²SCAN leaves the 4f electron of trivalent Ce at the Fermi level, which can make an insulator a metal. A partly filled 4f shell has several states in r²SCAN, and a calculation can end in one that is up to 0.1 eV per atom above the lowest.", "r²SCAN can give a metal moments that are too large, or that the real one lacks, and can choose the wrong order."], "caution": "The crystal's structure or ground state is in some doubt; see the notes after the results.", "values": {"mean_charges_e": {"Ce": 1.59, "Fe": 0.22, "As": -0.21}, "mean_basin_volumes_Å3": {"Ce": 19.0, "Fe": 11.0, "As": 18.3}}, "structure": {"cell": {"a": 8.268}, "sites": [["Ce", "2a", 0, 0, 0], ["Fe", "8c", 0.25, 0.25, 0.25], ["As", "24g", 0, 0.1551, 0.3434]], "relaxed_in": "r²SCAN", "starting_structure": "a calculated one from the Materials Project"}, "ground_state": {"method": "r²SCAN", "program": "our DFT code", "energy_above_hull_meV_per_atom": 0, "magnetic_order": "ferrimagnetic"}, "notes_on_the_results": {"notes": ["The remaining notes are on the crystal's structure and ground state.", "The ground state's bands, in r²SCAN, touch or overlap only slightly, and that functional can close a real gap."]}, "run_times": {"this_property": ["Our DFT code, r²SCAN single point with Bader charges (17 atoms, 7×7×7 k-mesh, spin-polarised): 94 s on 16 vCPUs (AMD EPYC)."]}}